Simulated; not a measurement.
{"formula": "KZnInP2", "space_group": "C2/m", "property": "band gap", "method": {"name": "HSE06, without phonons or spin–orbit coupling, but for the values that name the coupling", "program": "dft", "known_error": "In our tests on 150 semiconductors to which it gave 1 to 4 eV, HSE06 missed the measured gap by 0.3 eV on average, and was up to about 1 eV too narrow in ionic ones."}, "notes": ["Coordinates of k are in the reciprocal axes of the conventional cell."], "structure": {"cell": {"a": 13.291, "b": 4.136, "c": 9.29, "beta": 97.89}, "sites": [["K", "4i", 0.1669, 0, 0.1665], ["Zn", "4i", 0.1782, 0, 0.5728], ["In", "4i", 0.4564, 0, 0.3044], ["P", "4i", 0.1269, 0, 0.816], ["P", "4i", 0.3643, 0, 0.5608]], "relaxed_in": "r²SCAN+rVV10", "starting_structure": "a calculated one from the Alexandria database"}, "values": {"band_gap_eV": 1.63, "gap_type": "indirect, but nearly direct", "valence_top_at": "zone-boundary point k = (0, 0, 0.5)", "conduction_bottom_at": "Γ", "least_direct_gap_eV": 1.65, "least_direct_gap_at": "Γ", "band_gap_with_spin_orbit_eV": 1.63}, "ground_state": {"method": "r²SCAN+rVV10", "program": "dft", "energy_above_hull_meV_per_atom": 61, "band_gap_eV": 1.15, "magnetic_order": "none"}, "notes_on_the_results": {"notes": ["Spin–orbit coupling doesn't change the gap in r²SCAN on this structure, and so is taken not to change HSE06's."]}, "run_times": {"this_property": ["HSE06 single point with band energies (10 atoms, 60 k-points, bands at 7 k-points): 31 s on 16 vCPUs (Intel Xeon).", "r²SCAN single point, 2 runs (10 atoms): 8 s (48 k-points) and 21 s (162 k-points) on 4 vCPUs (Intel Xeon).", "r²SCAN single point with band energies (10 atoms, 48 k-points, bands at 87 k-points): 13 s on 16 vCPUs (Intel Xeon).", "r²SCAN single point with band energies (10 atoms, 48 k-points, bands at 50 k-points): 17 s on 4 vCPUs (Intel Xeon).", "r²SCAN+SOC single point with band energies (10 atoms, 48 k-points, with a search for the band edges over many further k-points): 17 s on 16 vCPUs (Intel Xeon).", "Together these used 19 vCPU-minutes.", "Of these, the runs added for a study of the band edges with spin–orbit coupling (methods run: r²SCAN, r²SCAN+SOC) used 11 vCPU-minutes.", "A calculation may also rest on runs that weren't added for it."]}}